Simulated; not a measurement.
{"formula": "Pt2VAl", "space_group": "P4/mmm", "property": "orbital make-up of the electronic states", "method": {"name": "r²SCAN, with Löwdin's projections of the states", "program": "our DFT code", "known_error": "In our tests on 61 crystals, our DFT code and VASP agreed within 0.05 eV on a centre and 1 point on a share nine times in ten, but another choice of orbitals often changes a share by 10 to 60% of itself, and typically moves a centre by 0.1 eV, or by 0.3 for an early metal's d and 0.7 for a metal's p."}, "notes": ["Our DFT code projects the states on free atoms' orbitals, made orthogonal by Löwdin's method, and our own script averages over energy, so counts and shares are approximate.", "A shell's centre is the mean energy of the middle 80% of its filled states, over all its element's atoms, and its marks are the means around their 10% and 90% points. Its count includes its share of the bonds, so a formally empty shell has one too.", "Energies are from the Fermi level, and states are counted down to −12 eV, or −17 for V 3d and Al 3p. A shell may have gaps between its marks, so its centre is a mean and needn't be a level. Weight in a distant band can pull a mark far out, and the centre too.", "Densities of states are of both spins, and are converged to about 5%, except beside narrow peaks and in dips. Those at the Fermi level are averaged over about 0.1 eV, so beside a steep edge they take in its tail.", "The rest of the states lies in shells that aren't named, such as most elements' outer s, or in no orbital, as between the atoms. Most metals' empty p shells aren't projected on, so their neighbours' counts and shares take in part of that weight.", "These states are calculated without spin–orbit coupling, which would split Pt 5d.", "The remaining notes are on the crystal's structure and ground state.", "r²SCAN can give a metal moments that are too large, or that the real one lacks, and can choose the wrong order."], "structure": {"cell": {"a": 2.818, "c": 7.279}, "sites": [["Pt", "2g", 0, 0, 0.2686], ["V", "1c", 0.5, 0.5, 0], ["Al", "1d", 0.5, 0.5, 0.5]], "relaxed_in": "r²SCAN", "starting_structure": "a calculated one from the Alexandria database"}, "values": {"filled_shells": {"Pt 5d": {"electrons_per_atom": 9.0, "centre_eV": -4.55, "lower_mark_eV": -6.6, "upper_mark_eV": -2.5}, "V 3d": {"electrons_per_atom": 3.8, "centre_eV": -1.74, "lower_mark_eV": -4.9, "upper_mark_eV": -0.6}, "Al 3p": {"electrons_per_atom": 2.3, "centre_eV": -5.53, "lower_mark_eV": -9.4, "upper_mark_eV": -1.4}}, "states_at_the_fermi_level_per_eV_per_atom": 0.32, "mean_states_per_eV_per_atom_in_ranges_from_the_fermi_level": {"−1.5 to 0 eV": 0.58, "−0.3 to 0 eV": 0.24, "0 to 0.3 eV": 0.59, "0 to 1.5 eV": 0.57}, "shares_at_the_fermi_level_percent": {"V 3d": 47, "Pt 5d": 35, "Al 3p": 9, "the rest": 9}, "states_at_the_fermi_level_per_eV_per_atom_of_its_element": {"Pt 5d": 0.23, "V 3d": 0.61, "Al 3p": 0.11}}, "ground_state": {"method": "r²SCAN", "program": "our DFT code", "energy_above_hull_meV_per_atom": 31, "magnetic_order": "antiferromagnetic"}, "notes_on_the_results": {"notes": ["Within 1.5 eV of the Fermi level the density of states, per eV and atom and averaged over about 0.1 eV, is highest (1.05) at −0.90 eV. It stays above half of that from −1.58 to −0.53 eV, which reaches beyond those 1.5 eV. Within 1.5 eV of the Fermi level it is lowest (0.23) at −0.20 eV."]}, "run_times": {"this_property": ["Our DFT code, r²SCAN single point with density of states (8 atoms, 405 k-points, 2,601-point k-mesh for the density of states, spin-polarised): 9 s on 16 vCPUs (AMD EPYC)."]}}